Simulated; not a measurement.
{"material": "amorphous SiO₂/largely crystalline HfO₂ with an oxide layer of 75% Na and 25% Tb", "family": "dipole layers between amorphous silica and largely crystalline hafnia", "design": {"dopant": "Na", "codopant": "Tb", "share": 25}, "added_cations_1e14_per_cm2": {"Na": 5.44, "Tb": 1.81}, "method": "Learned potentials made this structure. NEP89 quenched the two films, and PET-MAD relaxed them, and then, with every mass set to 25 u, melted the middle of the stack at 5000 K, held it at 3200 K for 4.5 ps, cooled it to 1400 K in 9 ps and then to 100 K, and relaxed it. r²SCAN in our DFT code at 500 eV (PAW, Γ point, dipole correction) then relaxed it for up to 12 steps, towards 0.12 eV/Å. Atoms tagged 0 stayed where the potentials put them, and those tagged 2 moved as one body. The undoped stacks' and crystalline oxides' values were calculated beforehand in our DFT code, with the same PAW files. A threshold shift is the vacuum step of a blank, which is the same stack with a layer of HfO₂, less this stack's. The learned potential is poor for open 4f shells, so it melted Y in place of Tb, and only the DFT relaxation tells the two apart. There Tb is trivalent, with its 4f electrons held in the core, so their levels are left out of the gap.", "check_against_measurements": "This method missed its check: for six elements, differences between mean shifts were 0.32 V off, where 0.25 was allowed and predicting no change gives 0.44. That supports a large change's direction, and not its size. The other quantities are unchecked. No measured shift was compared for Na. No measured shift was compared for Tb.", "limits": "There is no silicon channel, gate metal or fixed charge, and the layer was put at the interface by hand. The potentials have no explicit long-range electrostatics. PET-MAD's energies favour large dipoles more than r²SCAN's do, so it probably exaggerates differences between layers. The slab's free faces can set its gap. The melt's height is fixed by an assumed volume for each oxide, which the added thickness mostly repeats.", "note": "This is one small glass. Its step scatters from glass to glass by 0.6 to 1.2 V, depending on the layer, so only the mean of many is a prediction. A state's shares are as our DFT code divides it among the atoms, and another division would give other shares.", "caution": "Some of these results are doubtful; see the notes after them.", "zero_of_the_shifts": "The blank only adds HfO₂ to HfO₂, which should shift nothing, yet its vacuum step lies 0.26 ± 0.05 V from that of the stack with no layer, for an unknown cause. So the zero of these shifts is unsure by about that much, and those from the blank were mostly more negative than the measured ones.", "threshold_shift_of_all_cells_V": {"mean": -1.317, "standard_error": 0.083, "cells": 126, "mean_from_the_stack_with_no_layer": -1.059}, "r2SCAN": {"vacuum_step_hafnia_less_silica_eV": 0.22, "slab_gap_eV": 3.548, "highest_filled_state_shares": {"O": 0.96, "Si": 0.01, "Hf": 0.04, "Na": 0.0, "Tb": 0.0}, "lowest_empty_state_shares": {"O": 0.62, "Si": 0.25, "Hf": 0.01, "Na": 0.12, "Tb": 0.0}, "threshold_shift_V": -1.51, "largest_force_left_eV_per_angstrom": 0.112, "dopants": {"Na": {"effective_coordination_number": 3.37, "oxygen_bond_angstrom": 2.338, "share_of_its_oxygens_on_Si": 0.76, "share_of_its_oxygens_on_Hf": 0.38}, "Tb": {"effective_coordination_number": 5.69, "oxygen_bond_angstrom": 2.29, "share_of_its_oxygens_on_Si": 0.55, "share_of_its_oxygens_on_Hf": 0.55}}, "Si_O_Si_bridges": 41, "oxygens_on_one_Si": 14, "O_O_bonds": 0}, "structure_from_the_learned_potentials": {"cell_angstrom": [10.5, 10.5, 29.0], "elements": "O Si O Si O O O Si Si Si Si O O O O O O O Si O O O O O O O O Si Si O O O Si Si Si Si O O O O O Si O Si Si O O Si O O O Si Si Si O O Si O O O O O O O O O O Si Si O O Si O O O Hf Hf O O O O Hf Hf O O Hf O O O Hf Hf O Hf O O O O O O Hf Hf Hf O Hf Hf O O O O O O O O O Hf Hf Hf O O O O Hf Hf O O O Hf O O Hf O Hf Hf O Hf O O O O Hf O O O O O O O Na Na Na Na Na Na O Tb Tb O O", "tags": "00011100100010000111001100100010110000110000111000011111110011111011111012211122112222122111112111222211121111111112222122222211112121212212222211111111111111", "positions_angstrom": [[5.39, 8.342, 6.108], [2.246, 3.444, 6.192], [2.34, 6.485, 8.176], [7.008, 9.162, 16.197], [8.801, 4.98, 10.878], [7.662, 7.618, 16.237], [1.194, 2.421, 5.475], [0.856, 8.887, 6.691], [7.825, 3.778, 10.148], [4.861, 2.137, 6.807], [2.404, 6.354, 6.547], [0.125, 1.775, 7.8], [9.976, 8.936, 10.33], [1.341, 10.381, 6.253], [5.27, 7.155, 8.424], [6.27, 3.005, 6.819], [5.158, 4.375, 8.667], [1.405, 1.617, 10.006], [1.059, 1.124, 11.594], [6.774, 2.06, 15.829], [3.773, 2.955, 5.9], [7.704, 4.504, 8.702], [1.492, 9.312, 14.582], [3.748, 3.137, 10.836], [3.962, 6.274, 6.178], [1.108, 8.76, 8.288], [2.578, 8.283, 10.214], [6.443, 4.4, 7.671], [5.823, 9.786, 6.722], [7.312, 9.922, 6.133], [7.883, 10.457, 10.772], [1.628, 7.661, 5.952], [7.772, 2.94, 16.851], [3.3, 3.103, 12.472], [0.986, 2.712, 8.78], [5.941, 8.342, 9.279], [6.418, 5.698, 6.679], [5.719, 9.681, 8.351], [1.48, 10.097, 12.003], [9.884, 8.828, 13.344], [4.353, 1.982, 8.358], [0.433, 1.247, 6.296], [5.031, 0.62, 6.248], [8.786, 10.09, 6.686], [0.964, 8.917, 13.083], [5.142, 8.462, 10.674], [3.491, 6.386, 11.515], [1.553, 7.498, 9.19], [9.752, 8.802, 6.423], [9.444, 0.815, 5.834], [1.853, 4.984, 5.857], [2.155, 5.876, 12.326], [10.39, 5.144, 10.41], [3.734, 8.006, 11.407], [5.822, 9.376, 15.13], [1.959, 2.148, 12.503], [8.439, 1.308, 11.511], [8.639, 2.42, 10.307], [0.121, 3.906, 9.427], [8.699, 10.322, 8.301], [7.525, 8.219, 9.542], [6.291, 3.194, 10.469], [1.501, 7.312, 12.802], [0.324, 6.551, 9.723], [10.019, 1.269, 12.03], [2.088, 3.343, 7.791], [0.89, 5.072, 11.667], [8.66, 9.469, 9.711], [4.854, 3.126, 9.645], [3.94, 0.595, 19.408], [7.46, 1.581, 12.694], [5.295, 6.881, 6.822], [9.03, 7.762, 19.348], [7.862, 0.543, 23.521], [7.534, 9.293, 21.708], [5.492, 2.182, 19.319], [2.949, 0.814, 17.695], [1.085, 7.529, 19.846], [10.303, 0.548, 23.47], [5.005, 9.3, 21.512], [8.366, 9.983, 15.939], [2.719, 5.1, 16.459], [1.172, 4.043, 21.997], [2.611, 4.042, 23.523], [5.052, 7.548, 23.47], [9.008, 5.794, 23.097], [0.807, 6.086, 17.6], [7.862, 4.043, 23.525], [2.285, 2.293, 21.709], [10.419, 2.077, 19.006], [9.878, 4.955, 16.363], [2.853, 4.582, 13.073], [4.8, 5.868, 19.413], [0.688, 8.965, 17.611], [2.612, 0.542, 23.523], [1.071, 0.497, 19.853], [6.414, 9.108, 17.766], [9.168, 0.516, 18.949], [7.534, 2.295, 21.71], [3.756, 5.793, 23.098], [3.757, 9.292, 23.097], [6.422, 4.045, 21.998], [1.149, 4.143, 15.754], [10.303, 5.936, 19.391], [2.262, 7.666, 18.074], [2.284, 9.293, 21.708], [3.761, 7.735, 19.453], [7.071, 2.744, 18.269], [9.392, 2.715, 17.151], [4.39, 2.27, 17.559], [1.319, 1.856, 17.607], [5.692, 4.101, 19.951], [2.918, 7.056, 16.114], [9.891, 6.399, 15.149], [5.046, 9.363, 19.342], [1.171, 0.544, 21.997], [9.008, 2.294, 23.098], [10.303, 4.049, 23.467], [10.257, 2.3, 21.513], [3.464, 9.327, 17.49], [7.863, 7.543, 23.522], [1.172, 7.544, 21.995], [9.007, 9.293, 23.097], [2.612, 7.542, 23.521], [10.256, 9.303, 21.511], [10.256, 5.802, 21.512], [10.213, 9.452, 19.366], [3.435, 0.847, 15.643], [4.313, 4.233, 15.663], [7.446, 7.133, 18.217], [2.284, 5.792, 21.708], [4.837, 2.346, 15.454], [6.422, 7.544, 21.997], [7.955, 4.296, 15.943], [6.421, 0.543, 21.996], [3.14, 5.42, 18.384], [7.535, 5.793, 21.711], [10.303, 7.548, 23.468], [6.354, 0.451, 19.919], [3.757, 2.292, 23.099], [5.007, 2.299, 21.514], [5.052, 4.048, 23.47], [5.053, 0.545, 23.469], [5.006, 5.802, 21.513], [4.408, 2.459, 13.434], [8.791, 5.536, 18.133], [3.832, 8.767, 12.81], [5.95, 10.332, 12.619], [6.266, 5.663, 15.587], [8.358, 1.129, 14.549], [9.07, 7.47, 11.79], [2.785, 10.41, 9.075], [1.252, 1.964, 15.205], [6.242, 7.52, 19.88], [9.969, 8.476, 15.572], [3.623, 9.06, 15.11], [0.432, 4.022, 19.703], [5.898, 5.965, 17.8]]}, "structure_after_r2SCAN": {"cell_angstrom": [10.5, 10.5, 29.0], "elements": "O Si O Si O O O Si Si Si Si O O O O O O O Si O O O O O O O O Si Si O O O Si Si Si Si O O O O O Si O Si Si O O Si O O O Si Si Si O O Si O O O O O O O O O O Si Si O O Si O O O Hf Hf O O O O Hf Hf O O Hf O O O Hf Hf O Hf O O O O O O Hf Hf Hf O Hf Hf O O O O O O O O O Hf Hf Hf O O O O Hf Hf O O O Hf O O Hf O Hf Hf O Hf O O O O Hf O O O O O O O Na Na Na Na Na Na O Tb Tb O O", "tags": "00011100100010000111001100100010110000110000111000011111110011111011111012211122112222122111112111222211121111111112222122222211112121212212222211111111111111", "positions_angstrom": [[5.39, 8.342, 6.108], [2.246, 3.444, 6.192], [2.34, 6.485, 8.176], [7.114, 9.225, 15.897], [8.804, 4.93, 10.886], [7.713, 7.657, 15.876], [1.194, 2.421, 5.475], [0.856, 8.887, 6.691], [7.837, 3.744, 10.129], [4.861, 2.137, 6.807], [2.404, 6.354, 6.547], [0.125, 1.775, 7.8], [9.982, 8.865, 10.286], [1.341, 10.381, 6.253], [5.27, 7.155, 8.424], [6.27, 3.005, 6.819], [5.158, 4.375, 8.667], [1.441, 1.641, 9.975], [1.097, 1.15, 11.547], [6.808, 2.023, 15.626], [3.773, 2.955, 5.9], [7.704, 4.504, 8.702], [1.57, 9.352, 14.425], [3.741, 3.157, 10.793], [3.962, 6.274, 6.178], [1.108, 8.76, 8.288], [2.617, 8.271, 10.165], [6.443, 4.4, 7.671], [5.823, 9.786, 6.722], [7.312, 9.922, 6.133], [7.921, 10.426, 10.777], [1.628, 7.661, 5.952], [7.831, 2.948, 16.57], [3.325, 3.103, 12.428], [0.986, 2.712, 8.78], [5.941, 8.342, 9.279], [6.418, 5.698, 6.679], [5.719, 9.681, 8.351], [1.551, 10.118, 11.844], [9.96, 8.914, 13.2], [4.353, 1.982, 8.358], [0.433, 1.247, 6.296], [5.031, 0.62, 6.248], [8.786, 10.09, 6.686], [1.037, 8.952, 12.947], [5.171, 8.433, 10.672], [3.517, 6.351, 11.442], [1.553, 7.498, 9.19], [9.752, 8.802, 6.423], [9.444, 0.815, 5.834], [1.853, 4.984, 5.857], [2.178, 5.866, 12.272], [10.392, 5.13, 10.422], [3.751, 7.973, 11.361], [5.934, 9.504, 14.834], [1.966, 2.171, 12.474], [8.483, 1.307, 11.453], [8.648, 2.372, 10.2], [0.121, 3.906, 9.427], [8.699, 10.322, 8.301], [7.527, 8.208, 9.501], [6.301, 3.173, 10.445], [1.524, 7.324, 12.668], [0.346, 6.527, 9.729], [10.059, 1.281, 11.968], [2.088, 3.343, 7.791], [0.898, 5.041, 11.67], [8.667, 9.434, 9.7], [4.863, 3.117, 9.63], [4.061, 0.591, 19.244], [7.534, 1.674, 12.63], [5.295, 6.881, 6.822], [9.159, 7.822, 18.901], [8.017, 0.567, 23.192], [7.689, 9.317, 21.378], [5.608, 2.187, 19.053], [2.917, 0.794, 17.638], [1.184, 7.542, 19.527], [10.458, 0.572, 23.141], [5.161, 9.323, 21.182], [8.498, 10.018, 15.711], [2.738, 5.122, 16.186], [1.327, 4.067, 21.667], [2.766, 4.066, 23.193], [5.208, 7.571, 23.14], [9.163, 5.817, 22.767], [0.858, 6.14, 17.238], [8.017, 4.067, 23.196], [2.44, 2.317, 21.379], [10.502, 2.14, 18.66], [9.915, 4.973, 16.01], [2.899, 4.586, 13.023], [4.91, 5.872, 19.098], [0.894, 9.051, 17.33], [2.767, 0.566, 23.193], [1.284, 0.546, 19.435], [6.505, 9.127, 17.445], [9.301, 0.544, 18.69], [7.689, 2.318, 21.38], [3.912, 5.816, 22.768], [3.913, 9.315, 22.767], [6.577, 4.068, 21.668], [1.187, 4.174, 15.418], [10.381, 5.964, 19.046], [2.41, 7.661, 17.838], [2.439, 9.317, 21.379], [3.886, 7.718, 19.225], [7.192, 2.797, 18.016], [9.456, 2.689, 16.794], [4.387, 2.267, 17.411], [1.418, 2.021, 17.304], [5.801, 4.125, 19.632], [3.027, 7.074, 15.847], [9.888, 6.394, 14.774], [5.16, 9.377, 19.044], [1.326, 0.567, 21.668], [9.163, 2.317, 22.769], [10.458, 4.072, 23.137], [10.412, 2.324, 21.183], [3.616, 9.338, 17.341], [8.018, 7.567, 23.192], [1.327, 7.567, 21.665], [9.162, 9.317, 22.768], [2.767, 7.565, 23.191], [10.411, 9.326, 21.181], [10.411, 5.826, 21.182], [10.344, 9.481, 19.054], [3.443, 0.832, 15.547], [4.344, 4.202, 15.489], [7.519, 7.151, 17.855], [2.439, 5.816, 21.378], [4.857, 2.306, 15.365], [6.577, 7.567, 21.667], [7.992, 4.277, 15.62], [6.576, 0.566, 21.666], [3.192, 5.479, 18.104], [7.69, 5.816, 21.381], [10.458, 7.572, 23.138], [6.498, 0.454, 19.583], [3.912, 2.316, 22.769], [5.162, 2.323, 21.184], [5.207, 4.071, 23.14], [5.208, 0.568, 23.139], [5.161, 5.826, 21.183], [4.439, 2.409, 13.327], [8.858, 5.544, 17.803], [3.827, 8.752, 12.737], [6.039, 10.435, 12.67], [6.269, 5.628, 15.273], [8.615, 1.269, 14.436], [9.089, 7.42, 11.886], [2.754, 10.386, 9.181], [1.366, 1.95, 15.014], [6.384, 7.52, 19.544], [10.065, 8.462, 15.41], [3.711, 9.12, 14.992], [0.514, 4.064, 19.352], [5.964, 5.992, 17.457]]}, "notes_on_the_results": {"known_limit": "Where our DFT code holds a lanthanide's 4f shell in the core, it uses pslibrary's PAW files with an added f projector. That projector was set by agreement with VASP, so a repeat in VASP isn't wholly independent. "}, "run_times": ["melt and quench of 2 cells with the learned potential PET-MAD, 64 runs (158 atoms): 2,491 to 6,196 s each on 4 vCPUs (AMD EPYC, Intel Xeon).", "r²SCAN relaxation in our DFT code, 127 runs (158 atoms): 100 to 1,220 s each on 16 vCPUs (AMD EPYC, Intel Xeon).", "HSE06 single point in our DFT code, 4 runs (158 atoms): 748 to 918 s each on 16 vCPUs (Intel Xeon)."]}